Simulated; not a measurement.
{"formula": "ScTi2Ga2", "space_group": "P4/mbm", "property": "Bader charges", "method": {"name": "r²SCAN, with Bader's analysis of the density", "program": "our DFT code", "known_error": "In our tests on over 100 crystals, our DFT code's and VASP's mean charges of an element differed by 0.01 e in the median, and by about 0.3 e at most, in perchlorates, where our DFT code's match a calculation with all the electrons."}, "notes": ["A Bader charge is not an oxidation state: in a salt it's usually smaller, and in an alloy it also counts how the atoms share the space.", "Our own script averages the atoms' charges, and gives any maximum of the density on a bond between two like atoms of a non-metal or metalloid to those atoms.", "Electrons between the atoms, as in an electride, count as an atom's unless the density has a maximum there.", "The remaining notes are on the crystal's structure and ground state.", "r²SCAN can give a metal moments that are too large, or that the real one lacks, and can choose the wrong order."], "values": {"mean_charges_e": {"Sc": 1.31, "Ti": 0.9, "Ga": -1.55}, "mean_basin_volumes_Å3": {"Sc": 13.1, "Ti": 14.3, "Ga": 23.5}}, "structure": {"cell": {"a": 7.236, "c": 3.391}, "sites": [["Sc", "2a", 0, 0, 0], ["Ti", "4h", 0.1738, 0.6738, 0.5], ["Ga", "4g", 0.3744, 0.8744, 0]], "relaxed_in": "r²SCAN", "starting_structure": "a calculated one from the Alexandria database"}, "ground_state": {"method": "r²SCAN", "program": "our DFT code", "energy_above_hull_meV_per_atom": 94, "magnetic_order": "antiferromagnetic"}, "run_times": {"this_property": ["Our DFT code, r²SCAN single point with Bader charges (20 atoms, 250 k-points, spin-polarised): 59 s on 16 vCPUs (Intel Xeon)."]}}